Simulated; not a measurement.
{"fragment": "Zr(CH3O)(MeCp)(CH3)", "formula": "ZrC8H13O", "abbreviations": {"MeCp": "methylcyclopentadienyl, C6H7"}, "face": "D0₂₃-ZrAl₃(110)", "about": "Part of a network of reactions for the thermal atomic layer deposition of ZrAl3 on itself. The slab was cut from the crystal at rev-vdW-DF2's lattice (a = 4.007, c = 17.296 Å), and is 8.6 Å thick, with its lowest 57% of atoms held and Al outermost. In rev-vdW-DF2 it had the lowest surface energy of 26 endings of 5 low-index faces that aren't polar, each in its smallest cell, at chemical potentials midway between those of the film's equilibria with its two neighbouring solids. In rev-vdW-DF2's tests of this slab with Cl, CO and an adatom, a finer k-mesh than the energies' moved an energy of adsorption by up to 0.03 eV (1.9%), a wider cell (where the site was the same) by 0.01 eV (0.7%), and more held layers by 0.05 eV (3.6%), where the percentages are of those energies' mean size. The film is taken to be this form of the crystal, though it may grow in another, or be amorphous.", "method": "Plane-wave PAW DFT. rev-vdW-DF2 made the structures and vibrations, from starts that learned potentials proposed, and r²SCAN+rVV10, optB88-vdW and RPBE are single points on those structures. optB88-vdW is close kin to rev-vdW-DF2, so their agreement shows little, and RPBE has no dispersion, so it binds large fragments too weakly. A star marks what is adsorbed. Each fragment is alone in its cell on a clean face, where a film that grows is crowded and rough. Energies are electronic, with no zero-point energy unless they say so. The slab is Al110Zr30, with its lowest 80 atoms held, in a cell of 2.45 nm² by 27.5 Å, with a dipole correction. Its k-mesh is 2×2 shifted for structures and 2×2 shifted for energies, which are extrapolated from a Gaussian smearing of 0.2 eV. Each energy had a search for lower electronic states. rev-vdW-DF2's also tested for a magnet, and the other methods have spin only where it found one. Free molecules and solids were relaxed in rev-vdW-DF2 too, in cells and meshes of their own, and each method has one cutoff for them and the slab. Atoms count as bonded within 1.22 times the sum of their covalent radii plus 0.1 Å, and hollows of different stacking aren't told apart. Wavenumbers are with the slab held still, so by the reduced mass the stretch of a bond to one of its atoms is too low, by up to about half where that atom is much the lighter.", "search": "The learned potential PET-MAD relaxed 112 starts, which were made by docking it at random sites. It then tried 96 changes to the lowest. Another learned potential relaxed 144 more starts. DFT relaxed 4 of the proposed structures.", "known_errors": ["Against 9 binding energies of H, O and small molecules on Ru, Rh and Ir, derived from measurements, the mean absolute error was 0.33 eV (29% of the mean size) in rev-vdW-DF2, 0.49 (43%) in r²SCAN+rVV10, 0.33 (29%) in optB88-vdW and 0.29 (25%) in RPBE. In rev-vdW-DF2, all of them were too strong. RPBE's error is mostly that of NH₃ and two alkanes, which it binds too weakly or not at all. In rev-vdW-DF2, 7 differences between them of over 0.2 eV (0.61 on average) were 25% off, and 100% had the right sign. So rev-vdW-DF2 missed our pass mark (0.2 eV and 25%, with differences under 50% off and 85% right in sign). Trends between faces are barely tested. No measured case had a halogen, a precursor or a large ligand, or was on Mo or a compound.", "In all 26 whole reactions that were checked against tabulated enthalpies (of metal halides, carbonyls and RuO₄), all four methods put the way from the gaseous precursor to the film too far uphill, by a mean 1.6 to 1.9 eV a molecule (47% to 57% of the mean size). Their spread doesn't show this error, and how it's shared among the steps is unknown.", "A random 75 early fragments were searched again, about three times as hard and from another seed. In rev-vdW-DF2 that found a state over 0.1 eV lower (3% of a mean formation energy) in 6 of them, by at most 0.8 eV. The larger ones among them had had about 50 to 65 starts on PET-MAD, where later ones have 112."], "first_starts_that_became_something_else_on_PET-MAD": {"ZrH(cyclo[C(CH3)CHCCHCH])(CH3O)(CH3)*": 1, "Zr(CH3OCHC(CH3)CHCHCH)(CH3)*": 1, "Zr(cyclo[C(CH3)CHCH(OCH3)CHCH])(CH3)*": 1, "ZrH(cyclo[C(CH3)CCHCHCH])(CH3O)(CH3)*": 1}, "formation_energy_eV": {"reaction": "Zr(solid) + 8 CH4(g) + H2O(g) → Zr(CH3O)(MeCp)(CH3)* + 10.5 H2(g)", "rev-vdW-DF2": 3.86, "r²SCAN+rVV10": 4.42, "optB88-vdW": 3.66, "RPBE": 6.41, "range": "2.75 eV, 60% of their mean size (0.76 eV without RPBE)", "signs": "agree"}, "in_rev-vdW-DF2": {"bonded": "Zr to 5 Al; C to 1 Al; O to 1 Al", "bonds_to_the_slab_Å": {"Zr1–Al(s)": [2.93, 2.93, 2.96, 3.08, 3.14], "C2–Al(s)": [2.17], "O23–Al(s)": [1.87]}, "own_bonds_Å": {"Zr1–C2": 2.5, "Zr1–C10": 2.59, "C6–C10": 1.5, "Zr1–C11": 2.52, "C10–C11": 1.42, "Zr1–C13": 2.5, "C11–C13": 1.43, "Zr1–C15": 2.54, "C13–C15": 1.41, "Zr1–C17": 2.56, "C10–C17": 1.42, "C15–C17": 1.42, "Zr1–O23": 2.2, "C19–O23": 1.43}, "bader_charge_e": -0.46, "bader_charges_e": {"Zr1": 1.62, "C2": -0.73, "C6": 0.04, "C10": -0.09, "C11": -0.16, "C13": -0.17, "C15": -0.15, "C17": -0.19, "C19": 0.48, "O23": -1.35}, "work_function_eV": {"clean": 4.21, "with_it": 3.77}, "largest_move_of_a_slab_atom_Å": 0.26, "poses_and_their_eV_above_it_on_the_structures_mesh": [["Zr to 5 Al; C to 1 Al; O to 1 Al", 0.0], ["Zr to 4 Al and 1 Zr; C to 1 Al; O to 1 Al", 0.19], ["Zr to 4 Al and 1 Zr; C to 1 Al; O to 1 Al", 0.21]], "structure_Å": "Zr1 0.00 0.00 1.52; C2 -2.29 -0.64 2.31; H3 -3.27 -1.12 2.11; H4 -2.56 0.33 2.75; H5 -1.87 -1.30 3.09; C6 1.46 2.28 3.98; H7 0.61 2.61 4.59; H8 2.37 2.43 4.58; H9 1.54 2.95 3.11; C10 1.35 0.85 3.57; C11 0.40 -0.11 4.01; H12 -0.44 0.09 4.68; C13 0.76 -1.38 3.46; H14 0.25 -2.33 3.64; C15 1.92 -1.20 2.67; H16 2.46 -1.98 2.13; C17 2.26 0.18 2.71; H18 3.16 0.62 2.28; C19 -1.44 2.77 2.53; H20 -1.15 3.83 2.67; H21 -2.47 2.73 2.12; H22 -1.43 2.26 3.50; O23 -0.53 2.14 1.63; Al(s) -0.17 0.03 -1.40; Al(s) -0.02 -2.55 0.02; Al(s) -2.40 -1.00 0.18; Al(s) 2.18 1.16 -0.32; Al(s) -0.25 2.65 -0.14"}, "run_times": ["a search for a fragment's poses with the learned potential PET-MAD (163 atoms): 1,996 s on 16 vCPUs (AMD EPYC).", "relaxations with a learned potential, and not DFT (163 atoms): 54 s on one shared H100.", "rev-vdW-DF2 relaxation of a slab, 5 runs (140 to 163 atoms): 65 to 2,955 s each on 16 vCPUs (AMD EPYC, Intel Xeon).", "rev-vdW-DF2 single point on a slab, with a search for lower electronic states, 3 runs (140 to 163 atoms): 54 to 746 s each on 16 vCPUs (AMD EPYC, Intel Xeon).", "r²SCAN+rVV10 single point on a slab, with a search for lower electronic states, 2 runs (140 to 163 atoms): 318 to 366 s each on 16 vCPUs (Intel Xeon).", "optB88-vdW single point on a slab, with a search for lower electronic states, 2 runs (140 to 163 atoms): 87 to 93 s each on 16 vCPUs (AMD EPYC, Intel Xeon).", "RPBE single point on a slab, with a search for lower electronic states, 2 runs (140 to 163 atoms): 33 to 92 s each on 16 vCPUs (AMD EPYC, Intel Xeon).", "rev-vdW-DF2 force constants of an adsorbate by finite differences in the DFT code, 4 runs (163 atoms): 1,138 to 1,754 s each on 16 vCPUs (AMD EPYC, Intel Xeon)."]}